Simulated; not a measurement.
{"film": "amorphous In–Ga–Zn oxide (In:Ga:Zn = 5:1:6)", "defect": "one added H", "method": "Plane-wave PAW DFT in VASP 6.6.1, with the potentials In_d, Ga_d_GW, Zn, O and H, at 450 eV, in a periodic amorphous cell of about 72 metal atoms, made self-consistent at the one k-point (¼, ¼, ¼). Each run begins with a rough one in PBEsol, which in a charged cell gives a BRMIX warning, as it starts from neutral atoms. Every run is a single point at a structure that r²SCAN relaxed in our DFT code, in a cell that a learned potential had quenched. A defect's structure is a minimum from a search about one site. It needn't be the lowest there, nor its charge the stable one. The cell has one defect for about 100 O, and a uniform background cancels any charge. Its O are matched to the perfect film's by the least movement, which also names any vacant site, and a distance from the defect is from the nearest of that site and its H. r²SCAN and LAK are meta-GGAs, and HSE06 is a screened hybrid. A shift is a core electron's binding energy, as XPS sees it, less its element's mean in the perfect cell. An initial-state shift has no hole, and is that of the depth of r²SCAN's 1s level, for the metals too. A shift with the hole comes from the cost in total energy of taking an electron from one atom's O 1s, In 3d, Ga 2p or Zn 2p shell and out of the cell, while the valence electrons relax, without spin, and the atoms and the other core electrons are held. That cost less the 1s level's depth is set against its mean over eight O, or two atoms of that metal, drawn at random from the perfect cell, and the difference is added to the initial-state shift. A defect's cell is aligned with the perfect one on the levels of the half of the atoms that lie furthest from the defect. The atoms described are any hydroxyl's O, the nearest metal to any H on metal and, where electrons are trapped, the nearby metal or pair of metals whose spheres gain most s electrons in r²SCAN. Beside an H, those must also match the metals that hold the electrons in our DFT code. If that leaves no O or no metal, the most changed one is added, which is that within 4 Å whose 1s level the defect moves most, up or down. In, Ga and Zn count as bonded to O within 2.65, 2.35 and 2.5 Å, and to H within 2.45, 2.2 and 2.25, and H to O within 1.3.", "film's_making": "The film is modelled by 7 cubic, periodic and stoichiometric cells of 162 atoms, with no surface and no hydrogen of their own. A learned potential cooled each from a melt, at 10 K/ps from 1,900 to 700 K, at no pressure. 1 more of this film's cells was dropped for beginning to crystallise. r²SCAN relaxed the cells to zero pressure, though a cube keeps a shear stress of about 1 GPa, and aged them: it put a vacancy (neutral, and +2) or a proton at each O, or a hydride beside each metal atom, relaxed, undid that and relaxed again, and kept any form that was over 0.04 eV lower with no O–O or metal–metal bond. A wider search can still find lower ones. A sputtered or ALD film isn't made so, and its structure may differ.", "known_errors": "An initial-state shift can have the wrong sign beside a defect: in our first 450 or so defects, r²SCAN's hole added 0.4 to 1.0 eV at a hydroxyl, and took 0.3 to 1.0 eV from a metal with trapped electrons, 0.2 ± 0.1 from a hydride's metal and 0.1 ± 0.2 from an O beside a vacancy. Beside a charged defect that was alone, with no free carriers, the shifts would be roughly 0.2 eV higher for each positive charge and lower for each negative one, which can be 100% of them, and that isn't added. The few drawn atoms leave the zero of the shifts with a hole unsure by about 0.04 eV, or 8% of a shift of 0.5 eV. In five defects' cells, a cutoff of 600 eV or four k-points moved r²SCAN's shifts by at most 0.01 eV, or 2% of their mean size. Between gases, such shifts were within about 5% of those of PySCF with all electrons, though each metal had only two or three gases. No larger cell was tried, and no second code has repeated a film.", "lab_check": "Against hydroxyls' measured O 1s shifts in eight crystalline hydroxides and oxyhydroxides, r²SCAN's were 14% (0.16 eV) off on average, mostly too small, which passes our bar of 25%. LAK's and HSE06's were 12% off. In amorphous InGaZnO₄, ZnGa₂O₄ and ZnAl₂O₄, seven separations of O 1s from a metal's line, less the same in that metal's own oxide, were 92% (0.23 eV) off in r²SCAN, which misses that bar, though the sources themselves scatter by 0.1 to 0.3 eV. The shifts of metal–metal bonds in GaSe and InSe had the right sign and were 33% too small, but are too few for a test. No shift at a vacancy or a hydride was checked.", "series": "XPS shifts: added H atoms in amorphous In–Ga–Zn oxide (In:Ga:Zn = 5:1:6)", "cell": {"name": "cell 1, site 138", "atoms_with_no_defect": "In30 Ga6 Zn36 O90", "side_Å": 12.66, "film's_density_g/cm³": 6.14}, "charge": "−1", "hydrogen_is": "a hydroxyl", "atoms_within_4_Å_of_the_defect_or_described_below,_by_their_numbers_in_this_cell,_xyz_in_Å": "H 162: 0.00 0.00 0.00; O 93: -0.21 0.66 -0.70; O 142: 0.90 -1.09 1.14; In 14: 1.29 2.26 -0.04; Zn 38: -1.40 1.17 1.87; In 2: -0.73 -1.60 -2.01; O 90: -1.62 -2.13 -0.14; Zn 37: -2.05 1.52 -0.87; O 123: 2.60 0.78 -0.76; In 1: 2.53 -1.28 -0.27; O 106: 0.06 2.35 1.63; O 84: -2.84 0.66 0.73; In 26: -0.71 -2.49 1.71; O 152: 1.26 -2.30 -1.77; Zn 47: 1.28 -0.48 2.95; Zn 39: -3.30 -1.25 0.04; O 138: -1.06 3.13 -1.41; O 88: -0.41 -1.47 3.58; Zn 53: -1.82 -0.06 -3.77", "about_this_form": ["This form is a minimum in r²SCAN, but not in HSE06. Relaxing it in HSE06 in our DFT code led to another structure, with a move of 1.0 Å and a formation energy about 0.3 eV lower. All values here, HSE06's included, are at r²SCAN's structure.", "In r²SCAN this form's highest filled level lies over the conduction edge or within 0.3 eV of it, so in a larger cell the band may take its electrons.", "Its H is bonded as at charge +1, and metals nearby trap the two further electrons. Except in Ga-rich films with no In, such forms nearly always lie over their site's form at +1 in HSE06, even with the Fermi level at the conduction edge."], "atoms": [{"line": "O 1s of atom 93", "is": "a hydroxyl's O", "neighbours_(and_how_many_O_each_metal_has)": "Zn at 2.03 Å (4 O), In at 2.29 Å (5 O); H at 0.988 Å", "from_the_defect_Å": 0.99, "in_the_perfect_film": "Zn at 1.92 Å (4 O), Zn at 2.00 Å (4 O), In at 2.04 Å (4 O)", "moved_from_there_Å": 2.78, "initial-state_shift_in_r²SCAN_eV": 0.09, "of_which_the_change_from_the_perfect_film_eV": 0.03, "shift_with_the_hole_eV": {"r²SCAN": 0.5, "LAK": 0.62, "HSE06": 0.49}}, {"line": "In 3d of atom 2", "is": "a metal with a share of the trapped electrons", "neighbours": "O at 2.12, 2.13 and 2.28 Å; nearest metal Zn at 2.59 Å", "from_the_defect_Å": 2.67, "in_the_perfect_film": "O at 2.03, 2.04, 2.05 and 2.08 Å; nearest metal Zn at 3.14 Å", "moved_from_there_Å": 0.5, "s_electrons_gained_in_r²SCAN": 0.12, "initial-state_shift_in_r²SCAN_eV": 0.19, "of_which_the_change_from_the_perfect_film_eV": 0.16, "shift_with_the_hole_eV": {"r²SCAN": -0.35, "LAK": -0.37, "HSE06": -0.42}}, {"line": "Zn 2p of atom 53", "is": "a metal with a share of the trapped electrons", "neighbours": "O at 1.93, 2.03 and 2.08 Å; nearest metal In at 2.59 Å", "from_the_defect_Å": 4.19, "in_the_perfect_film": "O at 1.92, 1.96, 1.97 and 2.01 Å; nearest metal Zn at 3.00 Å", "moved_from_there_Å": 0.42, "s_electrons_gained_in_r²SCAN": 0.07, "initial-state_shift_in_r²SCAN_eV": 0.77, "of_which_the_change_from_the_perfect_film_eV": 0.64, "shift_with_the_hole_eV": {"r²SCAN": 0.11, "LAK": 0.06, "HSE06": 0.08}}], "other_atoms_within_4_Å": {"columns": "the atom (and its neighbours), its distance from the defect in Å, its initial-state shift in r²SCAN, and the change in that from the perfect film, in eV", "rows": ["O 142 (In2Zn) 1.82 -0.32 0.01", "In 14 (5 O) 2.60 -0.01 0.25", "Zn 38 (3 O) 2.61 0.70 0.09", "O 90 (In2Zn) 2.68 -0.16 0.04", "Zn 37 (4 O) 2.70 0.27 0.58", "O 123 (In4) 2.82 -0.02 -0.01", "In 1 (6 O) 2.85 0.14 0.04", "O 106 (In2Zn) 2.86 -0.38 -0.14", "O 84 (Zn4) 3.01 0.45 0.23", "In 26 (5 O) 3.10 -0.05 0.13", "O 152 (In3Zn) 3.16 0.19 -0.21", "Zn 47 (4 O) 3.26 -0.20 0.09", "Zn 39 (4 O, was 5 O) 3.53 0.18 0.28", "O 138 (GaZn2, was InGaZn) 3.59 -0.19 -0.04", "O 88 (In2Zn2) 3.90 0.04 -0.03"]}, "initial-state_shifts_in_r²SCAN_of_the_cell's_89_O_other_than_a_hydroxyl's": {"mean_change_from_the_perfect_film_of_the_8_within_4_Å_eV": -0.02, "greatest_eV": {"here": 0.82, "at_the_same_sites_in_the_perfect_film": 1.07}, "number_over_+0.8_eV": {"here": 1, "at_the_same_sites_in_the_perfect_film": 1}}, "rough_addition_to_the_shifts_beside_the_defect_if_it_were_alone,_with_no_background_or_free_carriers,_as_a_point_charge_in_the_film's_calculated_static_permittivity_eV": -0.2, "mean_seconds_for_one_hole_on_16_vCPUs,_with_the_last_two_starting_from_r²SCAN's_orbitals": {"the start in PBEsol": 230, "r²SCAN": 388, "LAK": 492, "HSE06": 2969}, "run_times": ["r²SCAN ground state, with core levels and field gradients, in VASP, 2 runs (162 to 163 atoms): 621 to 756 s each on 16 vCPUs (AMD EPYC, Intel Xeon).", "single points with a core hole in r²SCAN, then LAK, then HSE06, in VASP, 3 runs (163 atoms): 3,318 to 4,528 s each on 16 vCPUs (AMD EPYC, Intel Xeon).", "LAK ground state, with core levels and field gradients, in VASP (163 atoms): 612 s on 16 vCPUs (Intel Xeon).", "HSE06 ground state, with core levels and field gradients, in VASP (163 atoms): 2,867 s on 16 vCPUs (Intel Xeon)."]}